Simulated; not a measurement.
{"material": "Al₀.₉₃₇₅Ga₀.₀₆₂₅As/Ge on Ge(110)", "family": "junctions between semiconductors of different families", "design": {"substrate": "Ge", "face": "110", "first": "Al0.9375Ga0.0625As", "second": "Ge"}, "junction": "Al₀.₉₃₇₅Ga₀.₀₆₂₅As/Ge on Ge(110)", "substrate": "Ge", "face": "110", "method": "VASP. Each layer is strained to the substrate's lattice and relaxed in r²SCAN+rVV10. Its band edges are HSE06's, plus the shift that spin–orbit coupling gives the valence edge in r²SCAN. A superlattice of the two, relaxed in r²SCAN, lines them up. An alloy's conduction edge is the centre of its lowest unfolded valley. Its valence edge comes from the centre of its cell's three top levels, split again by the standard three-band formula, with its parents' calculated splitting under this strain and the cell's own strength of spin–orbit coupling.", "check_against_measurements": {"summary": "Against 14 measured junctions between families, the barrier for holes missed by 0.38 eV on average and by up to 0.75. Ten have germanium or its tin alloy as one side, six of them from one laboratory, and all ten steps came out too large in size. Only two join a III–V to a II–VI, and both came out about 0.2 eV too small. The other two, with silicon and copper chloride, came out 0.6 eV too small, and silicon-rich layers were left out of these rules after that was seen. Ten were measured on (001), where the offset depends on the interface's make-up, and all were calculated on (110). Barriers for electrons missed by 0.34 on average, their changes were no better than predicting none, and the gaps weren't scored.", "properties": {"barrier for holes": {"bar": "missed, with values 0.38 eV off on average against a bar of 0.34, though its error in a change is 0.17 where predicting no change has 0.49", "least_change_taken_as_resolved": "0.65 eV"}}, "failed": {"barrier for electrons": "an error in a change of 0.34 eV, against a bar of 0.17 and 0.33 for predicting no change"}}, "limits": "The atoms are at rest and the interfaces abrupt. Each layer is taken as coherent and uniform, whether or not it could be grown so. This method's gaps are mostly too small, by up to about 0.3 eV in cubic III–V compounds, 0.5 in cubic II–VI ones and 0.9 in ZnO, so it can close a narrow gap that is really open. Real interfaces between families mix and dope each other, which is left out. Against the centre of the top levels in cells of 256 atoms, in r²SCAN without spin–orbit coupling, an alloy's valence edge was mostly within 0.04 eV, but up to 0.12 too low in alloys of very unlike anions, whose highest, partly localised level lay up to 0.18 above it. The small cell also mixes the valleys, so the conduction edge can lie 0.3 eV above the cell's lowest level, and is then uncertain by about 0.1.", "definition": "A barrier is the step in energy that a carrier meets in passing from the first layer into the second, as the mean of the superlattice's two interfaces. For electrons it is the second layer's conduction edge less the first's, and for holes the first layer's valence edge less the second's.", "barriers_eV": {"HSE06": {"electrons": -0.041, "holes": -1.203}, "HSE06 with spin–orbit coupling": {"electrons": -0.041, "holes": -1.205}}, "alignment_as_calculated": "of type I, with both carriers in the second layer, though its smaller barrier is near enough to zero for the method's error to change the type", "first_layer": {"material": "Al0.9375Ga0.0625As", "cell": "one special quasirandom structure of 32 atoms", "unstrained_a_by_Vegards_law_A": 5.665, "mean_strain_in_plane_percent": -0.26, "strain_along_growth_axis_percent": 0.18, "mean_tensile_stress_in_plane_GPa": -0.4, "mean_bond_lengths_A": {"Al–As": 2.45, "Ga–As": 2.453}, "band_gap_eV": {"HSE06": 2.056, "HSE06 with spin–orbit coupling": 1.963}, "HSE06_valleys_above_conduction_edge_eV": {"X": [0.01, 0.01, 0.0], "Δ": [0.15, 0.15, 0.13], "L": [0.78, 0.78, 0.74, 0.74], "Γ": [0.75]}, "splitting_of_top_two_valence_bands_from_its_parents_under_this_strain_eV": 0.023, "small_cells_own_highest_level_above_the_valence_edge_eV": -0.002, "structure_before_relaxing": {"cell_A": [[7.99, 0.0, 0.0], [0.0, 11.3, 0.0], [0.0, 0.0, 8.024]], "symbols": ["Al", "As", "Al", "As", "Al", "As", "Al", "As", "Al", "As", "Al", "As", "Al", "As", "Al", "As", "Al", "As", "Al", "As", "Al", "As", "Al", "As", "Al", "As", "Al", "As", "Al", "As", "Ga", "As"], "positions_A": [[0.0, 0.0, 1.003], [0.0, 1.412, 3.009], [1.998, 2.825, 3.009], [1.998, 4.238, 1.003], [0.0, 0.0, 5.015], [0.0, 1.412, 7.021], [1.998, 2.825, 7.021], [1.998, 4.238, 5.015], [0.0, 5.65, 1.003], [0.0, 7.062, 3.009], [1.998, 8.475, 3.009], [1.998, 9.888, 1.003], [0.0, 5.65, 5.015], [0.0, 7.062, 7.021], [1.998, 8.475, 7.021], [1.998, 9.888, 5.015], [3.995, 0.0, 1.003], [3.995, 1.412, 3.009], [5.993, 2.825, 3.009], [5.993, 4.238, 1.003], [3.995, 0.0, 5.015], [3.995, 1.412, 7.021], [5.993, 2.825, 7.021], [5.993, 4.238, 5.015], [3.995, 5.65, 1.003], [3.995, 7.062, 3.009], [5.993, 8.475, 3.009], [5.993, 9.888, 1.003], [3.995, 5.65, 5.015], [3.995, 7.062, 7.021], [5.993, 8.475, 7.021], [5.993, 9.888, 5.015]]}, "structure_after_relaxing": {"cell_A": [[7.99, 0.0, 0.0], [0.0, 11.3, 0.0], [0.0, 0.0, 8.026]], "symbols": ["Al", "As", "Al", "As", "Al", "As", "Al", "As", "Al", "As", "Al", "As", "Al", "As", "Al", "As", "Al", "As", "Al", "As", "Al", "As", "Al", "As", "Al", "As", "Al", "As", "Al", "As", "Ga", "As"], "positions_A": [[0.001, 0.001, 1.002], [-0.001, 1.41, 3.01], [1.998, 2.826, 3.01], [1.998, 4.237, 1.002], [0.001, 0.001, 5.018], [-0.0, 1.412, 7.023], [1.998, 2.826, 7.023], [1.998, 4.237, 5.017], [-0.002, 5.652, 1.004], [0.0, 7.061, 3.01], [1.998, 8.476, 3.01], [1.998, 9.886, 1.004], [-0.002, 5.652, 5.016], [0.003, 7.06, 7.023], [1.998, 8.48, 7.023], [1.998, 9.886, 5.016], [3.994, 0.001, 1.002], [3.996, 1.41, 3.01], [5.993, 2.827, 3.01], [5.993, 4.236, 1.003], [3.994, 0.001, 5.018], [3.995, 1.412, 7.023], [5.993, 2.826, 7.023], [5.993, 4.236, 5.016], [3.997, 5.652, 1.004], [3.995, 7.061, 3.01], [5.993, 8.474, 3.01], [5.993, 9.887, 1.006], [3.997, 5.652, 5.016], [3.992, 7.06, 7.023], [5.993, 8.476, 7.023], [5.993, 9.887, 5.014]]}}, "second_layer": {"material": "Ge", "cell": "four atoms", "unstrained_a_by_Vegards_law_A": 5.65, "mean_strain_in_plane_percent": 0.0, "strain_along_growth_axis_percent": -0.0, "mean_tensile_stress_in_plane_GPa": -0.1, "mean_bond_lengths_A": {"Ge–Ge": 2.447}, "band_gap_eV": {"HSE06": 0.812, "HSE06 with spin–orbit coupling": 0.716}, "HSE06_valleys_above_conduction_edge_eV": {"L": [-0.0, -0.0, 0.0, 0.0], "Γ": [0.09], "Δ": [0.24, 0.24, 0.24], "X": [0.44, 0.44, 0.44]}, "r2SCAN_splitting_of_top_two_valence_bands_eV": 0.0, "structure_before_relaxing": {"cell_A": [[3.995, 0.0, 0.0], [0.0, 5.65, 0.0], [0.0, 0.0, 3.995]], "symbols": ["Ge", "Ge", "Ge", "Ge"], "positions_A": [[0.0, 0.0, 0.999], [0.0, 1.412, 2.996], [1.998, 2.825, 2.996], [1.998, 4.238, 0.999]]}, "structure_after_relaxing": {"cell_A": [[3.995, 0.0, 0.0], [0.0, 5.65, 0.0], [0.0, 0.0, 3.995]], "symbols": ["Ge", "Ge", "Ge", "Ge"], "positions_A": [[0.0, 0.0, 0.999], [0.0, 1.412, 2.996], [1.998, 2.825, 2.996], [1.998, 4.238, 0.999]]}}, "superlattice_before_relaxing": {"cell_A": [[7.99, 0.0, 0.0], [0.0, 11.3, 0.0], [0.0, 0.0, 32.033]], "symbols": ["Al", "As", "Al", "As", "Al", "As", "Al", "As", "Al", "As", "Al", "As", "Al", "As", "Al", "As", "Al", "As", "Al", "As", "Al", "As", "Al", "As", "Al", "As", "Al", "As", "Al", "As", "Ga", "As", "Al", "As", "Al", "As", "Al", "As", "Al", "As", "Al", "As", "Al", "As", "Al", "As", "Al", "As", "Al", "As", "Al", "As", "Al", "As", "Al", "As", "Al", "As", "Al", "As", "Al", "As", "Ga", "As", "Ge", "Ge", "Ge", "Ge", "Ge", "Ge", "Ge", "Ge", "Ge", "Ge", "Ge", "Ge", "Ge", "Ge", "Ge", "Ge", "Ge", "Ge", "Ge", "Ge", "Ge", "Ge", "Ge", "Ge", "Ge", "Ge", "Ge", "Ge", "Ge", "Ge", "Ge", "Ge", "Ge", "Ge", "Ge", "Ge", "Ge", "Ge", "Ge", "Ge", "Ge", "Ge", "Ge", "Ge", "Ge", "Ge", "Ge", "Ge", "Ge", "Ge", "Ge", "Ge", "Ge", "Ge", "Ge", "Ge", "Ge", "Ge", "Ge", "Ge", "Ge", "Ge", "Ge", "Ge"], "positions_A": [[0.001, 0.001, 1.002], [7.989, 1.41, 3.01], [1.998, 2.826, 3.01], [1.998, 4.237, 1.002], [0.001, 0.001, 5.018], [7.99, 1.412, 7.023], [1.998, 2.826, 7.023], [1.998, 4.237, 5.017], [7.989, 5.652, 1.004], [0.0, 7.061, 3.01], [1.998, 8.476, 3.01], [1.998, 9.886, 1.004], [7.989, 5.652, 5.016], [0.003, 7.06, 7.023], [1.998, 8.48, 7.023], [1.998, 9.886, 5.016], [3.994, 0.001, 1.002], [3.996, 1.41, 3.01], [5.993, 2.827, 3.01], [5.993, 4.236, 1.003], [3.994, 0.001, 5.018], [3.995, 1.412, 7.023], [5.993, 2.826, 7.023], [5.993, 4.236, 5.016], [3.997, 5.652, 1.004], [3.995, 7.061, 3.01], [5.993, 8.474, 3.01], [5.993, 9.887, 1.006], [3.997, 5.652, 5.016], [3.992, 7.06, 7.023], [5.993, 8.476, 7.023], [5.993, 9.887, 5.014], [0.001, 0.001, 9.028], [7.989, 1.41, 11.036], [1.998, 2.826, 11.036], [1.998, 4.237, 9.028], [0.001, 0.001, 13.044], [7.99, 1.412, 15.049], [1.998, 2.826, 15.049], [1.998, 4.237, 13.043], [7.989, 5.652, 9.03], [0.0, 7.061, 11.036], [1.998, 8.476, 11.036], [1.998, 9.886, 9.03], [7.989, 5.652, 13.042], [0.003, 7.06, 15.049], [1.998, 8.48, 15.049], [1.998, 9.886, 13.042], [3.994, 0.001, 9.028], [3.996, 1.41, 11.036], [5.993, 2.827, 11.036], [5.993, 4.236, 9.029], [3.994, 0.001, 13.044], [3.995, 1.412, 15.049], [5.993, 2.826, 15.049], [5.993, 4.236, 13.042], [3.997, 5.652, 9.03], [3.995, 7.061, 11.036], [5.993, 8.474, 11.036], [5.993, 9.887, 9.032], [3.997, 5.652, 13.042], [3.992, 7.06, 15.049], [5.993, 8.476, 15.049], [5.993, 9.887, 13.04], [7.99, 0.0, 17.051], [7.99, 1.412, 19.049], [1.998, 2.825, 19.049], [1.998, 4.238, 17.051], [7.99, 0.0, 21.046], [7.99, 1.412, 23.044], [1.998, 2.825, 23.044], [1.998, 4.238, 21.046], [7.99, 0.0, 25.041], [7.99, 1.412, 27.039], [1.998, 2.825, 27.039], [1.998, 4.238, 25.041], [7.99, 0.0, 29.037], [7.99, 1.412, 31.034], [1.998, 2.825, 31.034], [1.998, 4.238, 29.037], [7.99, 5.65, 17.051], [7.99, 7.062, 19.049], [1.998, 8.475, 19.049], [1.998, 9.888, 17.051], [7.99, 5.65, 21.046], [7.99, 7.062, 23.044], [1.998, 8.475, 23.044], [1.998, 9.888, 21.046], [7.99, 5.65, 25.041], [7.99, 7.062, 27.039], [1.998, 8.475, 27.039], [1.998, 9.888, 25.041], [7.99, 5.65, 29.037], [7.99, 7.062, 31.034], [1.998, 8.475, 31.034], [1.998, 9.888, 29.037], [3.995, 0.0, 17.051], [3.995, 1.412, 19.049], [5.993, 2.825, 19.049], [5.993, 4.238, 17.051], [3.995, 0.0, 21.046], [3.995, 1.412, 23.044], [5.993, 2.825, 23.044], [5.993, 4.238, 21.046], [3.995, 0.0, 25.041], [3.995, 1.412, 27.039], [5.993, 2.825, 27.039], [5.993, 4.238, 25.041], [3.995, 0.0, 29.037], [3.995, 1.412, 31.034], [5.993, 2.825, 31.034], [5.993, 4.238, 29.037], [3.995, 5.65, 17.051], [3.995, 7.062, 19.049], [5.993, 8.475, 19.049], [5.993, 9.888, 17.051], [3.995, 5.65, 21.046], [3.995, 7.062, 23.044], [5.993, 8.475, 23.044], [5.993, 9.888, 21.046], [3.995, 5.65, 25.041], [3.995, 7.062, 27.039], [5.993, 8.475, 27.039], [5.993, 9.888, 25.041], [3.995, 5.65, 29.037], [3.995, 7.062, 31.034], [5.993, 8.475, 31.034], [5.993, 9.888, 29.037]]}, "superlattice_after_relaxing": {"cell_A": [[7.99, 0.0, 0.0], [0.0, 11.3, 0.0], [0.0, 0.0, 32.033]], "symbols": ["Al", "As", "Al", "As", "Al", "As", "Al", "As", "Al", "As", "Al", "As", "Al", "As", "Al", "As", "Al", "As", "Al", "As", "Al", "As", "Al", "As", "Al", "As", "Al", "As", "Al", "As", "Ga", "As", "Al", "As", "Al", "As", "Al", "As", "Al", "As", "Al", "As", "Al", "As", "Al", "As", "Al", "As", "Al", "As", "Al", "As", "Al", "As", "Al", "As", "Al", "As", "Al", "As", "Al", "As", "Ga", "As", "Ge", "Ge", "Ge", "Ge", "Ge", "Ge", "Ge", "Ge", "Ge", "Ge", "Ge", "Ge", "Ge", "Ge", "Ge", "Ge", "Ge", "Ge", "Ge", "Ge", "Ge", "Ge", "Ge", "Ge", "Ge", "Ge", "Ge", "Ge", "Ge", "Ge", "Ge", "Ge", "Ge", "Ge", "Ge", "Ge", "Ge", "Ge", "Ge", "Ge", "Ge", "Ge", "Ge", "Ge", "Ge", "Ge", "Ge", "Ge", "Ge", "Ge", "Ge", "Ge", "Ge", "Ge", "Ge", "Ge", "Ge", "Ge", "Ge", "Ge", "Ge", "Ge", "Ge", "Ge"], "positions_A": [[0.0, -0.042, 1.012], [7.99, 1.326, 3.044], [1.998, 2.734, 3.023], [1.998, 4.18, 1.033], [0.0, -0.081, 5.041], [7.991, 1.334, 7.036], [1.998, 2.748, 7.022], [1.998, 4.159, 5.019], [7.99, 5.608, 1.012], [0.0, 6.977, 3.044], [1.998, 8.385, 3.022], [1.998, 9.83, 1.033], [7.989, 5.571, 5.039], [0.004, 6.982, 7.037], [1.998, 8.401, 7.022], [1.998, 9.808, 5.018], [3.995, -0.042, 1.012], [3.996, 1.326, 3.044], [5.993, 2.735, 3.021], [5.993, 4.18, 1.033], [3.995, -0.081, 5.041], [3.995, 1.334, 7.036], [5.993, 2.747, 7.021], [5.993, 4.157, 5.018], [3.995, 5.608, 1.012], [3.995, 6.977, 3.044], [5.993, 8.384, 3.024], [5.993, 9.831, 1.034], [3.997, 5.571, 5.039], [3.992, 6.982, 7.037], [5.993, 8.398, 7.025], [5.993, 9.809, 5.018], [0.001, -0.078, 9.033], [7.99, 1.332, 11.037], [1.998, 2.746, 11.017], [1.998, 4.16, 9.019], [-0.001, -0.093, 13.032], [7.991, 1.357, 15.017], [1.998, 2.785, 15.04], [1.998, 4.156, 13.011], [7.989, 5.573, 9.036], [-0.0, 6.983, 11.038], [1.998, 8.394, 11.017], [1.998, 9.809, 9.021], [7.987, 5.562, 13.035], [-0.004, 7.011, 15.021], [1.998, 8.433, 15.04], [1.998, 9.802, 13.011], [3.994, -0.078, 9.033], [3.995, 1.332, 11.037], [5.993, 2.744, 11.016], [5.993, 4.158, 9.02], [3.996, -0.093, 13.032], [3.995, 1.357, 15.017], [5.993, 2.784, 15.041], [5.993, 4.152, 13.01], [3.997, 5.573, 9.036], [3.995, 6.983, 11.038], [5.993, 8.393, 11.022], [5.993, 9.811, 9.027], [3.998, 5.562, 13.035], [3.999, 7.011, 15.021], [5.993, 8.454, 15.07], [5.993, 9.802, 13.014], [7.995, 0.022, 17.087], [7.989, 1.511, 19.035], [1.998, 2.924, 19.045], [1.998, 4.264, 17.004], [7.99, 0.086, 21.031], [7.99, 1.497, 23.032], [1.998, 2.91, 23.048], [1.998, 4.32, 21.05], [7.99, 0.086, 25.032], [7.99, 1.498, 27.03], [1.998, 2.912, 27.05], [1.998, 4.322, 25.047], [7.99, 0.101, 29.033], [7.99, 1.437, 31.077], [1.998, 2.846, 30.991], [1.998, 4.337, 29.046], [7.989, 5.673, 17.087], [7.992, 7.159, 19.034], [1.998, 8.575, 19.05], [1.998, 9.909, 17.006], [7.991, 5.735, 21.031], [7.991, 7.146, 23.032], [1.998, 8.56, 23.048], [1.998, 9.973, 21.052], [7.99, 5.736, 25.032], [7.99, 7.148, 27.03], [1.998, 8.562, 27.05], [1.998, 9.972, 25.048], [7.99, 5.751, 29.033], [7.99, 7.087, 31.078], [1.998, 8.496, 30.991], [1.998, 9.987, 29.046], [3.991, 0.022, 17.087], [3.996, 1.511, 19.035], [5.993, 2.926, 19.048], [5.993, 4.263, 17.006], [3.995, 0.086, 21.031], [3.995, 1.497, 23.033], [5.993, 2.911, 23.048], [5.993, 4.322, 21.051], [3.995, 0.086, 25.032], [3.995, 1.498, 27.03], [5.993, 2.912, 27.05], [5.993, 4.322, 25.048], [3.995, 0.101, 29.033], [3.995, 1.437, 31.077], [5.993, 2.846, 30.991], [5.993, 4.337, 29.046], [3.996, 5.673, 17.087], [3.993, 7.159, 19.034], [5.993, 8.568, 19.051], [5.993, 9.917, 17.016], [3.995, 5.735, 21.031], [3.995, 7.146, 23.032], [5.993, 8.56, 23.047], [5.993, 9.973, 21.049], [3.995, 5.736, 25.032], [3.995, 7.148, 27.03], [5.993, 8.562, 27.049], [5.993, 9.972, 25.047], [3.995, 5.751, 29.033], [3.995, 7.087, 31.078], [5.993, 8.497, 30.992], [5.993, 9.987, 29.046]]}, "run_times": ["r²SCAN+rVV10 relaxation of a strained layer in VASP, 2 runs (4 to 32 atoms): 65 to 416 s each on 16 vCPUs (Intel Xeon).", "r²SCAN and HSE06 levels of a strained layer in VASP, 2 runs (4 to 32 atoms): 246 to 464 s each on 16 vCPUs (Intel Xeon).", "r²SCAN levels of a strained layer, without and with spin–orbit coupling, in VASP, 2 runs (4 to 32 atoms): 62 to 272 s each on 16 vCPUs (Intel Xeon).", "r²SCAN relaxation of the superlattice in VASP (128 atoms): 1,469 s on 60 vCPUs (AMD EPYC)."]}